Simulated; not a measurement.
{"formula": "KNaUF6", "space_group": "P-3", "property": "effective masses", "method": {"name": "r²SCAN+U without spin–orbit coupling or phonons, as the bare bands' conductivity masses, averaged over each edge's carriers at 300 K", "program": "The DFT code and BoltzTraP2 26.3.1"}, "notes": ["A carrier's mass is the harmonic mean over directions.", "The distance to the next band is the least at one k-point, among the states within 0.1 eV of the edge.", "The moments are held in their order, which a real crystal may have lost at 300 K. Another order, even of nearly the same energy, can halve or double a heavy mass.", "Values are capped at 50 mₑ. A heavier mass is only rough, and the interpolation's noise can make it far too light.", "These masses can depend strongly on the U, and with the same U two codes differed by a quarter in one of our tests. Real carriers in such a crystal may hop as small polarons, which are left out.", "In reality an actinide's 5f bands are much changed by spin–orbit coupling and by correlation, which are left out, so the figures for any edge that is made of them are only a rough guide.", "The remaining notes are on the crystal's structure and ground state.", "The ground state's moments on uranium are the spins alone, without the orbital moments that spin–orbit coupling brings. The real moments on uranium, and their order, may be quite different, or they may vanish.", "In our tests on UO₂, CeO₂ and CeF₃, the gap in r²SCAN+U was about 1 to 3 eV too narrow (against the measured gaps in Chen and Kaltsoyannis, J. Phys. Chem. C 126, 11426, 2022; Lukens et al., Chemical Science, 2023; and Itoh et al., Journal of Luminescence, 2009).", "With spin–orbit coupling a gap in r²SCAN+U is usually too narrow, so it needn't be nearer the real one than the gap without.", "r²SCAN+U can choose the wrong magnetic order, or give one to a crystal that really has none."], "caution": "Some of these results are doubtful; see the notes after them.", "structure": {"cell": {"a": 6.225, "c": 7.77}, "sites": [["K", "2d", "1/3", "2/3", 0.1103], ["Na", "2c", 0, 0, 0.2736], ["U", "2d", "1/3", "2/3", 0.621], ["F", "6g", 0.0799, 0.39, 0.4027], ["F", "6g", 0.1097, 0.3849, 0.8212]], "relaxed_in": "r²SCAN+U (U = 1 eV on uranium)", "starting_structure": "a guess, made by putting other elements into another crystal's structure, and relaxing or resizing it with learned potentials"}, "values": {"electron_mass_mₑ": "over 50", "electron_masses_by_direction_mₑ": {"in the ab plane": "over 50", "along c": "over 50"}, "electron_density_of_states_mass_mₑ": "over 50", "conduction_bottom_at": "L", "distance_to_the_next_conduction_band_of_its_spin_eV": 0.0, "hole_mass_mₑ": "over 50", "hole_masses_by_direction_mₑ": {"in the ab plane": "over 50", "along c": "over 50"}, "hole_density_of_states_mass_mₑ": 39, "effective_density_of_valence_states_at_300_K_per_cm3": 6e+21, "valence_top_at": "M", "distance_to_the_next_valence_band_of_its_spin_eV": 0.11}, "ground_state": {"method": "r²SCAN+U", "program": "dft", "energy_above_hull_meV_per_atom": 0, "magnetic_order": "antiferromagnetic", "kind_of_order_is_decided_in_this_method": false}, "notes_on_the_results": {"notes": ["The conduction band comes within 0.02 eV of its bottom at M too.", "Electrons, whose edge lies at L: 1100 mₑ in the ab plane and 10000 along c, with a harmonic mean of 1500. Their band comes within 0.02 eV of that edge at M, where the gap counts as direct. Their density-of-states mass, with all bands and valleys, is 57 mₑ. At the edge's own wavevector, the next band of its spin lies 0.01 eV higher. Among the states within 0.1 eV of the edge, that vertical distance falls to zero.", "Holes, whose edge lies at M: 580 mₑ in the ab plane and 1800 along c, with a harmonic mean of 750. Their density-of-states mass, with all bands and valleys, is 38.7 mₑ. At the edge's own wavevector, the next band of its spin lies 0.12 eV lower. Among the states within 0.1 eV of the edge, that vertical distance falls to about 0.11 eV.", "The gap of these bands, 2.06 eV, is well under HSE06's, 3.70, so their edges may be other states than the real ones, or have other shapes.", "The remaining notes are on the crystal's structure and ground state.", "The magnetic order is undecided, since the lowest states are too close to rank with confidence.", "The gap depends on the order: in r²SCAN+U and on the same k-points, another state, with a net moment of 2.0 μB per formula unit, has a gap that is 0.14 eV narrower."], "on_the_method": {"known_error": "We have no test on magnets or on bands as narrow as its electrons' and holes', whose masses depend strongly on the functional and the U, and whose real carriers often hop as small polarons."}}, "run_times": {"this_property": ["r²SCAN+U single point with band energies, 5 runs (18 atoms, 144 k-points, spin-polarised): from 38 s (bands at 1 k-point) to 2.3 min (bands at 320 k-points) on 16 vCPUs (Intel Xeon), summing to 6.9 min.", "BoltzTraP2, band interpolation and Boltzmann transport (18 atoms, 8 bands, 52 irreducible k-points): 5 s on 4 vCPUs (AMD EPYC).", "Together these used 1.8 vCPU-hours."]}}